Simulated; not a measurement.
{"formula": "Al4C2SeS", "space_group": "I-4", "property": "surface energy and band edges", "of": {"face": "(1 1 0)", "terminations": ["Al, with CS at 0.31 Å beneath it as cut", "Al, with CSe at 0.27 Å beneath it as cut"]}, "method": {"name": "r²SCAN on a slab, with HSE06 for the band edges that are marked so", "program": "dft", "known_error": "In our tests on ten faces, ionisation energies were on average 0.4 eV off in HSE06 and 0.8 in r²SCAN, and up to 1.1 and 1.7 too low (MgO), and seven faces' affinities 0.3 and 0.4 eV off on average, and up to 0.9 and 1.2; the surface energy is untested."}, "notes": ["The band edges are the crystal's own, and leave out the face's states in the gap, which either side may hold.", "The cut breaks 5.7 Al–C (1.96 Å), 2.8 Al–S (2.42 Å) and 2.8 Al–Se (2.47 Å) bonds per nm², for the two new faces together.", "The slab's two sides differ, so its energy and stress are their means, and any pair of numbers is in the order of the terminations.", "The slab is bare and stoichiometric. A learned potential (PET-OMat) chose its cut and starting positions, from which r²SCAN relaxed it, with its middle held. A reconstruction may have been missed.", "The remaining notes are on the crystal's structure and ground state.", "The gap in r²SCAN is typically 20 to 30% too narrow, by our tests."], "values": {"mean_surface_energy_J_per_m2": 1.52, "ionisation_energy_eV": [5.71, 5.95], "electron_affinity_eV": [3.84, 4.07], "ionisation_energy_hse06_eV": [6.06, 6.29], "electron_affinity_hse06_eV": [3.77, 4.01], "filled_surface_states_above_valence_top_eV": 0.58, "mean_tensile_surface_stress_averaged_over_directions_N_per_m": 0.0, "outer_atoms_move_out_from_slab_middle_A": [{"Al": -0.4}, {"Al": -0.46}]}, "structure": {"cell": {"a": 5.099, "c": 9.741}, "sites": [["Al", "8g", 0.1685, 0.2448, 0.1273], ["C", "2a", 0, 0, 0], ["C", "2c", 0, 0.5, 0.25], ["Se", "2b", 0, 0, 0.5], ["S", "2d", 0, 0.5, 0.75]], "relaxed_in": "r²SCAN", "starting_structure": "a calculated one from the Open Quantum Materials Database", "slab": {"atoms": 40, "thickness_A": 18.0, "surface_cell": {"a": 6.06, "b": 6.06, "gamma": 107.0}}}, "ground_state": {"method": "r²SCAN", "program": "dft", "energy_above_hull_meV_per_atom": 8, "magnetic_order": "none"}, "run_times": {"this_property": ["The learned potential PET-OMat, first guess at the structure, which DFT may not use (8 atoms): 12 s on 4 vCPUs (AMD EPYC).", "The learned potential PET-OMat, screening and relaxations of candidate slabs, 4 runs (at most 128 atoms): from 62 s (1 face) to 4.6 min (14 faces) on 16 vCPUs, summing to 7.9 min.", "r²SCAN single point, 19 runs: from 16 s (40 atoms, 16 k-points, cell with vacuum) to 4.2 min (96 atoms, 40 k-points, cell with vacuum) on 16 vCPUs (AMD EPYC), summing to 25 min.", "r²SCAN single point, 9 runs: from 8 s (8 atoms, 112 k-points) to 80 s (8 atoms, 1,485 k-points) on 4 vCPUs, summing to 3.5 min.", "r²SCAN relaxation in a fixed cell, 2 runs (cell with vacuum): 37 s (24 atoms, 9 k-points, 5 steps) and 2.6 min (48 atoms, 8 k-points, 6 steps) on 4 vCPUs (Intel Xeon).", "r²SCAN relaxation in a fixed cell, 5 runs (cell with vacuum): from 23 s (40 atoms, 9 k-points, 6 steps) to 2.1 min (80 atoms, 24 k-points, 6 steps) on 16 vCPUs (AMD EPYC), summing to 5.2 min.", "r²SCAN single point with band energies, 2 runs (cell with vacuum): 39 s (40 atoms, 16 k-points, bands at 20 k-points) and 79 s (72 atoms, 12 k-points, bands at 22 k-points) on 16 vCPUs (AMD EPYC).", "r²SCAN single point with band energies, 2 runs (8 atoms, bands at 1 k-point): 6 s (75 k-points) and 7 s (4×4×4 k-mesh) on 4 vCPUs (AMD EPYC).", "HSE06 single point with band energies (8 atoms, 75 k-points, bands at 2 k-points): 19 s on 16 vCPUs (AMD EPYC).", "HSE06 single point, 3 runs (cell with vacuum): from 72 s (24 atoms, 4 k-points) to 33 min (48 atoms, 12 k-points) on 16 vCPUs (AMD EPYC), summing to 62 min.", "Together these used 28 vCPU-hours.", "These runs were for 5 cuts of its faces together."]}}